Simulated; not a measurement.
{"formula": "Ba6Ca7", "space_group": "R-3m", "property": "phonon-limited electrical resistivity", "method": {"name": "An attempt at harmonic phonons and their coupling to each spin's electrons by linear response in PBEsol, without spin–orbit coupling", "program": "dft", "known_error": "It leaves out magnons and disorder of the spins, and in our tests it gave 0.24 to 0.79 times the measured resistivities of seven magnets that are ordered at 300 K, and Fe's current a polarisation of 21%, against 77% measured in a film (arXiv:2412.20531)."}, "notes": ["It's in PBEsol since we don't run r²SCAN's linear response on magnets."], "caution": "The crystal's structure or ground state is in some doubt; see the notes after the results.", "values": {"resistivity_300K_microohm_cm": null}, "structure": {"cell": {"a": 7.739, "c": 41.952}, "sites": [["Ba", "6c", 0, 0, 0.1678], ["Ba", "6c", 0, 0, 0.3495], ["Ba", "6c", 0, 0, 0.452], ["Ca", "3a", 0, 0, 0], ["Ca", "18h", 0.1668, 0.8332, 0.7417]], "relaxed_in": "r²SCAN", "starting_structure": "a calculated one from the Alexandria database"}, "ground_state": {"method": "r²SCAN", "program": "dft", "energy_above_hull_meV_per_atom": 0, "magnetic_order": "ferromagnetic", "kind_of_order_is_decided_in_this_method": false}, "notes_on_the_results": {"notes": ["No value is given. PBEsol loses its moments, so the response would be of another state than the ground state's. Either state may be the real one.", "The remaining notes are on the crystal's structure and ground state.", "The magnetic order is undecided, since no other order was obtained on this structure. DFT often gives a metal weak moments that the real one lacks, so this one's may not be real.", "A distortion to a lower symmetry shifts atoms by up to 0.09 Å, which is averaged out in the structure that is given."]}, "run_times": {"this_property": ["PBEsol single point (13 atoms, 16 k-points, spin-polarised): 61 s on 4 vCPUs (Intel Xeon).", "PBEsol relaxation, 3 runs (13 atoms): from 17 s (64 k-points, 5 steps) to 28 s (196 k-points, spin-polarised, 2 steps) on 16 vCPUs, summing to 67 s.", "Together these used 22 vCPU-minutes."]}}